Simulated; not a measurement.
{"material": "amorphous Mg₀.₅Si₀.₅O₀.₉₁N₀.₃₉ on 4H-SiC", "family": "amorphous insulators on GaN and silicon carbide", "design": {"channel": "4H-SiC", "host": "Si", "guest": "Mg", "share": 0.5, "nitrogen": 0.3}, "what": "band alignment of amorphous Mg₀.₅Si₀.₅O₀.₉₁N₀.₃₉ on 4H-SiC(0001)", "method": "The line-up is the mean of 10 stacks in r²SCAN, and the insulator's edges are the median of 6 vibrating cells in dielectric-dependent PBE0. All were quenched with the learned potential PET-MAD. The channel's edges are HSE06's, with spin–orbit coupling. The code is our DFT code, but for the channel's lattice and spin–orbit shift and the permittivity, which are VASP's. The interfaces are abrupt, with no interlayer. A stack has a gap if r²SCAN gives it over 0.3 eV at its one k-point. The others are averaged in, and the barriers are unsound if they are the majority. The optical permittivity is from r²SCAN in VASP.", "check_against_measurements": {"summary": "Barriers for holes were compared with 18 photoemission values from three groups, mostly of simple oxides on GaN. A change of insulator within one group's values was 0.63 eV off, against 1.03 eV for predicting no change, but among the metal oxides alone it was hardly better than predicting no change. Barriers for electrons failed the same check (1.6 eV off, no better than no change), and oxynitrides, the interface's own dipole and the other properties are unchecked.", "properties": {"barrier for holes": {"bar": "missed, with an error in a change of 0.63 eV, where 0.5 was allowed and predicting no change gives 1.03", "least_change_taken_as_resolved": "0.65 eV"}}, "failed": {"barrier for electrons": "an error in a change of 1.63 eV, against a bar of 0.50 and 1.60 for predicting no change"}}, "known_limit": "Against 12 measured cases on GaN and SiC, ten of this method's conduction edges were within about 0.8 eV, as often high as low. MgO's was about 3 eV too low, and that of an oxide of Al and Ti 1.5 eV too high. So a change in the barrier for electrons between insulators was no better than predicting none.", "caveats": ["By our own rule, a cell is partly crystallised if its cations' strongest Bragg peak is over half a perfect crystal's. Glassy ones have 0.15 to 0.4 of it, and some lie between.", "The hybrid's gaps of these glasses can miss those of real films by about 2 eV either way. Silica's is 9.9 eV against a measured 8.9 (Afanas'ev and Stesmans, 2000), and MgO's barriers on GaN are 2.3 eV for holes and 0.1 for electrons, against a measured 1.2 and 2.8 (Supardan and colleagues, 2019)."], "why_null": "On GaN, this method put the conduction edge about 3 eV too low for MgO, and 1.5 eV too high for an oxide of Al and Ti, so it gives no barrier for electrons for insulators like those.", "against_photoemission": "This very pair wasn't compared. In the check's SiO₂ on 4H-SiC, the insulator's conduction edge over the channel's valence edge is 0.13 eV above one group's measured value, and the barrier for holes is 0.88 eV above one group's measured value. Nitrogen moves the valence edge, and this design may miss by another amount.", "percent_of_stacks_with_a_gap": 100.0, "channel_gap_ev": 3.137, "values": {"electron_barrier_ev": null, "hole_barrier_ev": 1.108, "insulator_gap_ev": 5.694, "density_g_cm3": 2.717, "optical_permittivity": 2.877}, "standard_errors_of_sampling": {"electron_barrier_ev": null, "hole_barrier_ev": 0.157, "insulator_gap_ev": 0.101, "density_g_cm3": 0.012, "optical_permittivity": 0.011}, "partly_crystallised_but_counted_with_the_rest": {"stacks": "0 of 10", "cells_of_the_glass": "0 of 6"}, "definitions": "The barrier for holes is the channel's valence edge less the insulator's, and that for electrons is the insulator's conduction edge less the channel's. By our own rule, the glass's valence edge passes over one filled level for every 20 anions, which in oxides usually puts it 0.2 to 0.7 eV under the highest, and with nitrogen can put it further. Its conduction edge passes over up to as many empty levels that are spread over fewer than ten atoms.", "run_times": ["r²SCAN and HSE06 on the channel's crystal in our DFT code (8 atoms): 8 s on 16 vCPUs (Intel Xeon).", "melt, quench and vibrations of the glass with PET-MAD, 6 runs (129 atoms): 1,989 to 4,084 s each on 4 vCPUs (AMD EPYC).", "r²SCAN relaxation of the glass in our DFT code, 6 runs (129 atoms): 101 to 520 s each on 16 vCPUs (AMD EPYC, Intel Xeon).", "levels of the glass in our DFT code, once with HSE06 and twice with dielectric-dependent PBE0, 6 runs (129 atoms): 189 to 385 s each on 16 vCPUs (AMD EPYC, Intel Xeon).", "melt and quench of the insulator on the channel with PET-MAD, 10 runs (298 atoms): 1,140 to 3,279 s each on 16 vCPUs (AMD EPYC).", "r²SCAN relaxation of the stack in our DFT code, 10 runs (394 atoms): 217 to 723 s each on 16 vCPUs (AMD EPYC)."]}